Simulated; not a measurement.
{"material": "amorphous Ge₃₅Se₄₈Te₁₇", "nominal_atomic_percent": {"Ge": 35.0, "Se": 48.0, "Te": 17.0}, "how_its_cells_were_made": "A learned potential (a NEP) cooled 6 melts of about 100 atoms (starting temperature 1200 K) at 0.7 K/ps, under 0.3 GPa, and another, PET-MAD, annealed them. VASP, in r²SCAN+rVV10 without spin, then relaxed each glass's atoms and volume at 0 K. The melts were cooled under a load, which was chosen to bring six trial glasses near their measured densities. So fast a quench leaves more disorder than a real glass has, and the composition may really crystallise or unmix.", "cell": "Number 6 of 6. One cell's values scatter about the glass's.", "atoms_in_the_cell": {"Ge": 35, "Se": 48, "Te": 17}, "structure": {"method": "A learned potential's quench, last relaxed in r²SCAN+rVV10 by our DFT code.", "cubic_cell_side_angstrom": 14.595, "positions_angstrom": {"Ge": [[13.42, 9.76, 6.92], [14.36, 3.36, 0.71], [8.97, 4.72, 8.39], [4.53, 9.85, 8.24], [4.16, 11.61, 11.49], [13.48, 3.36, 9.44], [7.61, 8.02, 1.15], [5.28, 14.37, 1.01], [0.85, 1.59, 7.87], [5.38, 5.26, 13.9], [5.47, 1.88, 12.35], [6.78, 14.13, 10.92], [1.73, 0.28, 11.47], [13.7, 10.26, 2.6], [1.58, 11.7, 7.57], [9.89, 12.62, 9.76], [1.44, 7.89, 8.06], [1.32, 13.41, 1.04], [8.08, 14.48, 3.68], [6.99, 7.46, 7.88], [4.65, 13.0, 4.25], [11.18, 10.57, 7.54], [11.4, 4.81, 11.16], [8.69, 3.33, 5.1], [11.2, 11.54, 12.99], [13.8, 13.96, 14.25], [4.82, 5.94, 2.22], [11.6, 1.5, 2.92], [4.39, 8.31, 10.12], [13.94, 9.58, 13.92], [6.18, 5.5, 6.62], [13.83, 6.0, 13.84], [0.57, 1.28, 3.65], [13.86, 7.88, 5.38], [8.64, 5.0, 0.07]], "Se": [[7.29, 1.44, 5.34], [7.48, 5.35, 4.64], [4.35, 0.47, 3.08], [1.26, 3.36, 9.43], [12.64, 5.59, 9.29], [13.87, 14.32, 11.94], [9.07, 4.58, 10.76], [0.46, 4.06, 13.15], [5.82, 8.04, 2.72], [7.14, 6.93, 13.56], [12.46, 8.71, 0.9], [6.54, 9.63, 7.01], [2.1, 12.51, 12.17], [6.31, 12.29, 12.37], [0.91, 10.82, 0.72], [2.77, 6.65, 9.58], [4.81, 0.77, 10.34], [14.29, 11.71, 5.93], [0.4, 6.23, 6.72], [13.7, 5.46, 1.57], [4.08, 1.29, 14.15], [7.72, 1.17, 12.42], [1.6, 2.2, 1.66], [14.41, 9.25, 9.07], [6.33, 4.19, 1.23], [9.3, 7.02, 7.78], [10.34, 3.54, 6.84], [7.0, 12.47, 4.37], [9.61, 10.37, 5.74], [10.29, 13.46, 11.92], [2.8, 9.35, 6.64], [14.54, 13.67, 3.17], [4.38, 12.01, 9.15], [13.28, 2.63, 4.14], [3.45, 6.18, 0.23], [5.23, 4.19, 11.81], [0.62, 8.5, 3.59], [0.62, 7.74, 13.07], [11.53, 6.18, 13.08], [9.39, 6.62, 1.73], [1.36, 14.19, 8.98], [6.79, 3.8, 8.13], [13.11, 10.61, 11.95], [13.09, 1.87, 7.66], [7.99, 13.82, 8.94], [12.22, 2.6, 11.3], [3.89, 9.32, 12.19], [6.52, 7.33, 10.21]], "Te": [[2.14, 2.13, 5.6], [3.66, 5.63, 6.26], [11.68, 12.61, 0.66], [11.81, 13.02, 8.09], [9.69, 10.02, 9.65], [9.41, 9.65, 12.91], [3.47, 13.43, 6.45], [11.61, 6.77, 4.78], [12.34, 1.63, 0.35], [4.79, 11.81, 0.65], [9.93, 3.46, 2.81], [7.85, 0.28, 1.09], [10.81, 9.19, 3.81], [10.65, 13.98, 4.08], [8.31, 10.46, 0.75], [3.41, 11.18, 2.94], [3.21, 4.61, 3.77]]}}, "density": {"method": "The volume that VASP's r²SCAN+rVV10 gave after the learned potential's quench.", "known_error": "It was about 4% under the measured density in 32 chalcogenide glasses and films.", "g_per_cm3": 4.54}, "thermal_conductivity": {"method": "Calculated by the harmonic theory of Allen and Feldman, in r²SCAN+rVV10 without spin, by our plane-wave PAW DFT code. That relaxed the cell's atoms again at its volume, to 0.003 eV/Å, and found its force constants by perturbation theory, at 300 eV and Γ. They were interpolated to 4×4×4 wavevectors, with the long-ranged forces of the Born charges. A mode's diffusivity sums its couplings to the others by the heat flux, and we gave that sum's delta function a Gaussian's standard deviation of 0.38 meV, which is four spacings of the lower half of the modes. The modes have Bose–Einstein statistics, and the structure is frozen at every temperature. Anharmonicity, the long free paths of sound waves, any electrons' heat and a film's interfaces are left out.", "known_error": "It usually reads low, and it failed its check on changes. For about 35 chalcogenide glasses and films at room temperature, it gave a median of about 0.75 of the measured value, and 0.6 to 1.15 for eight in ten. Most bulk selenides read about 0.7, as did Ge₂Sb₂Te₅, the best-measured film, while one laboratory's films and two Te-rich glasses mostly read high. It followed the changes among bulk Ge–Ga–Se glasses, but among like tellurides it did worse than assuming none. Other temperatures are unchecked, and many such glasses soften or crystallise below 600 K.", "at_300_k_w_per_m_k": 0.142, "along_x_y_and_z_at_300_k_w_per_m_k": [0.137, 0.14, 0.149], "by_temperature_w_per_m_k": {"100 K": 0.127, "150 K": 0.135, "200 K": 0.139, "250 K": 0.141, "300 K": 0.142, "400 K": 0.143, "500 K": 0.143, "600 K": 0.144}}, "dielectric_response": {"method": "Perturbation theory in r²SCAN+rVV10 by our DFT code, on one shifted k-point, with the ions' part from the harmonic modes at Γ. One soft mode can dominate that part in a cell.", "known_error": "These weren't checked against measurements, and defect levels in a quenched cell's gap can inflate them. In 99 chalcogenide cells the electronic constant was a median 6% above that of a method in VASP, and the static one 9%. In this cell, the program warned that the k-points may be too few for this response.", "electronic_dielectric_constant": 8.21, "static_dielectric_constant": 12.2, "mean_born_charges_e": {"Ge": 2.23, "Se": -1.45, "Te": -0.49}}, "run_times": ["r²SCAN+rVV10 relaxation, perturbation theory with a field and Allen–Feldman sums in our DFT code (100 atoms): 960 s on 16 vCPUs (AMD EPYC)."]}